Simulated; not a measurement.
{"formula": "C16H15BrN2S2", "space_group": "P-1", "property": "effective masses", "method": {"name": "r²SCAN+rVV10 without spin–orbit coupling or phonons, as the bare bands' conductivity masses, averaged over each edge's carriers at 300 K", "program": "The DFT code and BoltzTraP2 26.3.1"}, "notes": ["A carrier's mass is the harmonic mean over directions.", "The distance to the next band is the least at one k-point, among the states within 0.1 eV of the edge.", "Coordinates of k are in the reciprocal axes of the conventional cell.", "The remaining notes are on the crystal's structure and ground state.", "In a crystal of molecules, the gap in r²SCAN+rVV10 was typically 35 to 45% narrower than by G₀W₀ in our tests."], "caution": "Some of these results are doubtful; see the notes after them.", "values": {"electron_mass_mₑ": 2.7, "electron_masses_by_direction_mₑ": {"at 6° from [111]": 1.0, "at 4° from [1−10]": 12, "at 25° from [11−1]": 20}, "electron_density_of_states_mass_mₑ": 4.3, "effective_density_of_conduction_states_at_300_K_per_cm3": 2.3e+20, "conduction_bottom_at": "zone-boundary point k = (0.5, −0.5, 0)", "distance_to_the_next_conduction_band_eV": 0.06, "hole_mass_mₑ": 4.1, "hole_masses_by_direction_mₑ": {"at 8° from [1−10]": 2.7, "at 26° from [110]": 3.5, "at 20° from c": 13}, "hole_density_of_states_mass_mₑ": 4.3, "effective_density_of_valence_states_at_300_K_per_cm3": 2.3e+20, "valence_top_at": "zone-boundary point k = (0.5, 0, 0)", "distance_to_the_next_valence_band_eV": 0.03}, "structure": {"cell": {"a": 7.264, "b": 7.456, "c": 14.111, "alpha": 93.76, "beta": 97.33, "gamma": 102.34}, "sites": [["C", "2i", 0.014, 0.3632, 0.1411], ["C", "2i", 0.0249, 0.2318, 0.9783], ["C", "2i", 0.0509, 0.4337, 0.2446], ["C", "2i", 0.0619, 0.9824, 0.3036], ["C", "2i", 0.0994, 0.0699, 0.3956], ["C", "2i", 0.1366, 0.6064, 0.7139], ["C", "2i", 0.1602, 0.6768, 0.9127], ["C", "2i", 0.1602, 0.8828, 0.1517], ["C", "2i", 0.209, 0.9741, 0.249], ["C", "2i", 0.2739, 0.8266, 0.0887], ["C", "2i", 0.2894, 0.5395, 0.7775], ["C", "2i", 0.2866, 0.151, 0.4379], ["C", "2i", 0.3354, 0.6417, 0.8785], ["C", "2i", 0.3948, 0.0604, 0.2909], ["C", "2i", 0.434, 0.1471, 0.3837], ["C", "2i", 0.4278, 0.6736, 0.4136], ["H", "2i", 0.0182, 0.924, 0.565], ["H", "2i", 0.0838, 0.0797, 0.7275], ["H", "2i", 0.1153, 0.5385, 0.6411], ["H", "2i", 0.1112, 0.5827, 0.2531], ["H", "2i", 0.1546, 0.3678, 0.2834], ["H", "2i", 0.1806, 0.7553, 0.7095], ["H", "2i", 0.2391, 0.3921, 0.7831], ["H", "2i", 0.3577, 0.7879, 0.4226], ["H", "2i", 0.3708, 0.561, 0.4548], ["H", "2i", 0.4025, 0.5599, 0.9281], ["H", "2i", 0.4204, 0.5568, 0.7452], ["H", "2i", 0.4045, 0.6243, 0.3378], ["H", "2i", 0.439, 0.7725, 0.8799], ["H", "2i", 0.4197, 0.7894, 0.5868], ["H", "2i", 0.5125, 0.0603, 0.2511], ["N", "2i", 0.0277, 0.1568, 0.892], ["N", "2i", 0.1536, 0.7531, 0.0049], ["S", "2i", 0.1919, 0.3134, 0.0784], ["S", "2i", 0.3183, 0.2497, 0.5569], ["Br", "2i", 0.4647, 0.1674, 0.8969]], "relaxed_in": "r²SCAN+rVV10", "starting_structure": "a measured one from the Crystallography Open Database"}, "ground_state": {"method": "r²SCAN+rVV10", "program": "dft", "energy_above_hull_meV_per_atom": 220, "magnetic_order": "none"}, "notes_on_the_results": {"on_the_method": {"known_error": "We have no test on crystals of molecules or on bands as narrow as its holes', whose masses depend strongly on the functional, and whose real carriers often hop as small polarons."}}, "run_times": {"this_property": ["r²SCAN+rVV10 single point with band energies, 6 runs (72 atoms, 18 k-points): from 11 s (bands at 1 k-point) to 91 s (bands at 320 k-points) on 16 vCPUs, summing to 5.2 min.", "BoltzTraP2, band interpolation and Boltzmann transport (72 atoms, 8 bands, 584 irreducible k-points): 7 s on 4 vCPUs (AMD EPYC).", "Together these used 84 vCPU-minutes."]}}